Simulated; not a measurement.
{"step": "Cu(Me-amd)* → Cu* + Me-amd*", "covered_by": "Al*, 23 in the cell, or 15.7 a nm²", "abbreviations": {"Me-amd": "N,N'-dimethylacetamidinate, C4H9N2"}, "face": "θ-CuAl₂(001)", "about": "Part of a network of reactions for the thermal atomic layer deposition of CuAl2 on itself. The slab was cut from the crystal at rev-vdW-DF2's lattice (a = 6.044, c = 4.870 Å), and is 7.1 Å thick, with its lowest 55% of atoms held and Al outermost. In rev-vdW-DF2 it had the lowest surface energy of 29 endings of 9 low-index faces that aren't polar, each in its smallest cell, at chemical potentials midway between those of the film's equilibria with its two neighbouring solids. In rev-vdW-DF2's tests of this slab with Cl, CO and an adatom, a finer k-mesh than the energies' moved an energy of adsorption by up to 0.07 eV (5.8%), a wider cell (where the site was the same) by 0.02 eV (1.8%), and more held layers by 0.10 eV (8.0%), where the percentages are of those energies' mean size. The film is taken to be this form of the crystal, though it may grow in another, or be amorphous.", "method": "Plane-wave PAW DFT in our DFT code. rev-vdW-DF2 made the structures and vibrations, from starts that learned potentials proposed, and r²SCAN+rVV10, optB88-vdW and RPBE are single points on those structures. optB88-vdW is close kin to rev-vdW-DF2, so their agreement shows little. RPBE has no dispersion, so it binds large fragments too weakly, to the slab and to each other. A star marks what is adsorbed. Energies are electronic, with no zero-point energy unless they say so. PET-MAD ran with D3 dispersion. The slab is Al64Cu24, with its lowest 48 atoms held, in a cell of 1.46 nm² by 27.5 Å, with a dipole correction. Its k-mesh is 3×3 for structures and 3×3 for energies, which are extrapolated from a Gaussian smearing of 0.2 eV. Each energy had a search for lower electronic states. rev-vdW-DF2's also tested for a magnet, and the other methods have spin only where it found one. In a bond or a structure the slab's atoms are marked (s) and the layer's (l), and z is from the slab's highest atom under the layer alone. Atoms count as bonded within 1.22 times the sum of their covalent radii plus 0.1 Å, and hollows of different stacking aren't told apart. Wavenumbers are with the slab held still, so by the reduced mass the stretch of a bond to one of its atoms is too low, by up to about half where that atom is much the lighter. The layer is held still too, so the stretch of a heavy atom's bond to one of its light atoms can be several times too low. The layer serves as the surface. Its atoms stay near their places in the lowest arrangement found in which all touch the slab, and none of the slab's moves by over about 1.8 Å. Each energy is taken against that layer alone. Whatever the equation names is added to the whole layer. Whether such a layer would form, or last at a process's temperature, isn't tested here. Each reactant and product is at its lowest found, in a cell of its own with the whole layer. But Cu(Me-amd)* was sought by landing the free molecule, so a lower form may lie behind a barrier. A path may pass through such a form, and the values still count from the given one.", "the_layer_alone_in_rev-vdW-DF2": {"copies_by_their_bonds": {"Al to 4 Al and 1 Cu": 7, "Al to 1 Al": 6, "Al to 2 Al": 5, "Al to 3 Al": 3, "no bond to the slab": 2}, "contacts_of_bonding_length_between_copies": {"Al–Al": 59}}, "search": "The learned potential PET-MAD began 32 scans, and refined the lowest. DFT tried 2 of its lowest paths, and a lower one may exist. Moves between sites are taken to be faster than the step.", "known_errors": ["Against 15 barriers of small molecules on Ru, Rh, Ir and NiAl, derived from measurements (three are those of functionals that match molecular beams, one of them RPBE), the mean absolute error was 0.41 eV (46% of the mean size) in rev-vdW-DF2, 0.50 (55%) in r²SCAN+rVV10, 0.35 (39%) in optB88-vdW and 0.16 (18%) in RPBE. On average rev-vdW-DF2 put the 7 from the gas 0.56 eV (77%) too low, the 5 splittings on the surface 0.29 eV (31%) too low and the 3 recombinations 0.28 eV (22%) too high. In rev-vdW-DF2, 29 differences between them of over 0.2 eV (0.87 on average) were 58% off, and 86% had the right sign. So rev-vdW-DF2 missed our pass mark (0.2 eV and 25%, with differences under 50% off and 85% right in sign). RPBE met it. Trends between faces are barely tested. No measured case had a halogen, a precursor or a large ligand, or was on Mo or a silicide.", "In all 26 whole reactions that were checked against tabulated enthalpies (of metal halides, carbonyls and RuO₄), all four methods put the way from the gaseous precursor to the film too far uphill, by a mean 1.6 to 1.9 eV a molecule (47% to 57% of the mean size). Their spread doesn't show this error, and how it's shared among the steps is unknown.", "That check is of clean faces. Among spectators only two values were checked, water's binding among O on Ru and CO's barrier to burning among O on Rh (with 0.44 of a layer, against the measured 0.5), and the mean absolute error was 0.18 eV (20% of the mean size) in rev-vdW-DF2, 0.33 (37%) in r²SCAN+rVV10, 0.18 (21%) in optB88-vdW and 0.27 (30%) in RPBE. These are too few for a pass.", "A lower arrangement may exist. A fragment that is no step's reactant has seldom had such a start.", "Of 161 random states and tops on covered faces, a search twice as long from another seed found one lower by over 0.1 eV for 29 (18%), by 1.12 eV at most, and only a higher one for 25. It found one for 1 of the 2 that had none.", "In 14 random cases with no spin in the narrower cells, VASP's r²SCAN+rVV10 gave the saddles' heights over their two ends within 0.008 eV of this program's on average (1.0% of their mean size), and 0.04 eV at worst."], "outcome": "The top is a saddle that was converged on DFT's forces, with a negative curvature along its mode. DFT relaxations from its two sides gave the structures before and after it. Those could stop at 0.05 eV/Å, so either may be a shelf and no true minimum.", "top_above_the_reactants_eV": {"covered": {"r²SCAN+rVV10": 0.51, "optB88-vdW": 0.4, "RPBE": 0.46}}, "top_above_the_free_molecule_eV": {"covered": {"rev-vdW-DF2": -4.38, "r²SCAN+rVV10": -4.92, "optB88-vdW": -4.41, "RPBE": -3.15, "range": "1.77 eV, 42% of their mean size (0.54 eV without RPBE)", "signs": "agree"}, "clean": {"rev-vdW-DF2": -4.16, "r²SCAN+rVV10": -4.48, "optB88-vdW": -4.27, "RPBE": -2.99}}, "rise_of_the_top_from_the_clean_face_eV": {"r²SCAN+rVV10": -0.44, "optB88-vdW": -0.14, "RPBE": -0.16, "signs": "agree"}, "rates": {"about": "By transition-state theory, at kT/h over the highest in free energy of the top and the two sides, with no tunnelling, diffusion or count of equivalent paths. Where two fragments meet, a constant is per site, and is to be multiplied by both coverages. The adsorbate's atoms vibrate harmonically on a rigid slab, with imaginary modes and those under 50 cm⁻¹ raised to that, which understates the entropy of what is loosely bound. They leave out the layer's own vibrations and the entropy of its arrangements. The products apart have no energy here, so no rise to them is counted.", "°C": [200, 300, 400], "forward": {"rev-vdW-DF2_zero_point_change_to_the_top_eV": -0.02, "rev-vdW-DF2_prefactor_over_the_top_at_300_°C_per_s": "2.6e+12", "log10_rate_constant_per_s": {"rev-vdW-DF2": [8.1, 8.9, 9.4], "r²SCAN+rVV10": [7.2, 8.1, 8.8], "optB88-vdW": [8.3, 9.1, 9.6], "RPBE": [7.6, 8.5, 9.1], "range": [1.1, 1.0, 0.8], "range_without_RPBE": [1.1, 1.0, 0.8]}}, "from_the_gas": {"about": "Of an ideal gas that is trapped at every collision, and then either leaves or takes this step, on 15 sites a nm².", "collisions_per_site_and_s_at_10_Pa": [6600.0, 6000.0, 5600.0], "log10_chance_per_collision": {"rev-vdW-DF2": [0.0, 0.0, 0.0], "r²SCAN+rVV10": [0.0, 0.0, 0.0], "optB88-vdW": [0.0, 0.0, 0.0], "RPBE": [0.0, 0.0, 0.0], "range": [0.0, 0.0, 0.0], "range_without_RPBE": [0.0, 0.0, 0.0]}}}, "in_rev-vdW-DF2": {"apart": {"Cu(Me-amd)*": "Cu to 6 Al; N to 1 Al", "Cu*": "Cu to 8 Al"}, "along_the_path": {"before": {"eV_against_the_top_on_the_structures_mesh": -0.19, "parting_Cu1–N12_Å": 1.98, "bonded": "Cu to 6 Al; N to 1 Al"}, "top": {"eV_against_the_top_on_the_structures_mesh": 0.0, "parting_Cu1–N12_Å": 2.06, "bonded": "Cu to 5 Al; N to 1 Al"}, "after": {"eV_against_the_top_on_the_structures_mesh": -0.68, "parting_Cu1–N12_Å": 3.57, "bonded": "Cu to 7 Al; N to 1 Al (×2)"}}, "at_the_top": {"bonds_to_the_slab_Å": {"Cu1–Al(l)": [2.43, 2.46, 2.5, 2.63, 2.64], "N6–Al(l)": [1.92]}, "own_bonds_Å": {"C2–N6": 1.47, "N6–C7": 1.34, "C7–C8": 1.51, "Cu1–N12": 2.06, "C7–N12": 1.34, "N12–C13": 1.47}, "bader_charge_e": -1.65, "bader_charges_e": {"Cu1": -0.86, "C2": 0.32, "N6": -1.38, "C7": 1.01, "C8": 0.01, "N12": -1.2, "C13": 0.31}, "work_function_eV": {"the_layer_alone": 4.32, "with_it": 3.49}, "wavenumbers_cm-1": "62i 52 64 85 96 114 126 146 182 207 223 237 247 288 357 418 518 547 611 809 955 1000 1023 1077 1088 1105 1127 1149 1343 1362 1378 1408 1414 1432 1435 1440 1449 1459 1489 2897 2915 2946 2958 2971 2973 2999 3016 3083", "structure_Å": "Cu1 0.00 0.00 2.93; C2 -3.65 0.66 5.74; H3 -3.12 1.31 6.46; H4 -4.37 1.29 5.20; H5 -4.23 -0.10 6.29; N6 -2.73 0.07 4.77; C7 -1.77 -0.77 5.21; C8 -1.79 -1.19 6.65; H9 -1.95 -0.32 7.30; H10 -2.63 -1.88 6.83; H11 -0.86 -1.68 6.95; N12 -0.84 -1.23 4.36; C13 0.04 -2.31 4.82; H14 0.83 -1.95 5.50; H15 -0.52 -3.13 5.31; H16 0.55 -2.74 3.94; Al(l) -1.46 -1.80 1.99; Al(l) -0.01 2.63 3.21; Al(l) -1.28 1.21 1.22; Al(l) 1.43 -1.56 1.37; Al(l) 1.90 1.17 1.95; Al(l) -3.16 0.39 2.93"}}, "doubts": ["Some of these results are doubtful; see the notes after them."], "notes_on_the_results": {"doubts": ["Cu(Me-amd)* moves distant atoms of the slab or the layer by up to 1.42 Å, so its energy may include a change of the face itself.", "In rev-vdW-DF2 1 of 5 starts of Cu(Me-amd)* didn't stay as they were. The lowest of those moved an atom of the surface by 1.6 Å, 0.13 eV above the given state.", "Cu* moves distant atoms of the slab or the layer by up to 0.45 Å, so its energy may include a change of the face itself.", "In rev-vdW-DF2 2 of 4 starts of Cu* didn't stay as they were. The lowest of those moved an atom of the surface by 2.5 Å, 0.00 eV above the given state.", "Cu* on the clean face moves distant atoms of the slab by up to 0.63 Å, so its energy may include a change of the face itself."]}, "run_times": ["a search for a fragment's layers with the learned potential PET-MAD (116 atoms): 3,541 s on 16 vCPUs (AMD EPYC).", "anneals by molecular dynamics, and relaxations with a learned potential, and not DFT (111 atoms): 121 s on one shared H100.", "relaxations with a learned potential, and not DFT (111 atoms): 2 s on one shared H100.", "rev-vdW-DF2 relaxation of a slab in our DFT code, 8 runs (111 atoms): 81 to 189 s each on 16 vCPUs (AMD EPYC).", "rev-vdW-DF2 single point on a slab in our DFT code, with a search for lower electronic states, 4 runs (111 to 127 atoms): 62 to 439 s each on 16 vCPUs (AMD EPYC, Intel Xeon).", "a search for a fragment's poses with the learned potential PET-MAD (127 atoms): 1,774 s on 16 vCPUs (Intel Xeon).", "a search for a step's saddles with the learned potential PET-MAD, 2 runs (127 atoms): 2,689 to 3,098 s each on 16 vCPUs (AMD EPYC, Intel Xeon).", "rev-vdW-DF2 search for a saddle and its ends in our DFT code, with the learned potential PET-MAD choosing the steps (127 atoms): 1,478 s on 32 vCPUs (AMD EPYC).", "r²SCAN+rVV10 single point on a slab in our DFT code, with a search for lower electronic states, 2 runs (111 to 127 atoms): 134 to 179 s each on 16 vCPUs (AMD EPYC).", "optB88-vdW single point on a slab in our DFT code, with a search for lower electronic states, 2 runs (111 to 127 atoms): 56 to 76 s each on 16 vCPUs (AMD EPYC).", "RPBE single point on a slab in our DFT code, with a search for lower electronic states, 2 runs (111 to 127 atoms): 51 to 63 s each on 16 vCPUs (AMD EPYC, Intel Xeon).", "rev-vdW-DF2 force constants of an adsorbate by finite differences in our DFT code, 3 runs (127 atoms): 1,131 to 2,411 s each on 16 vCPUs (AMD EPYC, Intel Xeon)."]}